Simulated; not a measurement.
{"formula": "AlO(OH)", "space_group": "Pnma", "property": "relaxed structure and ground state", "method": {"name": "PBE0", "program": "dft", "in_general": "The crystal is relaxed with density functional theory in a plane-wave PAW code, using PBE0, a hybrid functional with a quarter of exact exchange, with spin. DFT starts from a learned potential's guess (PET-MAD or PET-OMat) where that lies near the starting structure, and from the starting structure too where the guess goes far. A few collinear magnetic orders are tried wherever a moment survives, and the relaxation keeps the starting symmetry unless such an order lowers it. All this is at 0 K, for perfectly ordered crystals, without zero-point energy, spin–orbit coupling, a Hubbard U or long-range dispersion forces. Here r²SCAN relaxes each crystal first and searches its magnetic orders. PBE0 then relaxes it again on a coarser k-mesh, and its energy is corrected to the usual mesh by the change that r²SCAN shows between the two. In HSE06, where we tested it, that leaves an error of about 2 meV per atom in an insulator, and up to 20 in a metal. Where both functionals give a crystal no moments and a gap of over 0.15 eV, and r²SCAN shows that the coarser mesh displaces its structure, that is corrected in the same way."}, "values": {"volume_Å3_per_atom": 7.35, "density_g_per_cm3": 3.39, "formation_energy_eV_per_atom": -2.404, "band_gap_eV": 8.41, "least_direct_gap_eV": 8.41, "magnetic_order": "none"}, "structure": {"cell": {"a": 9.406, "b": 2.839, "c": 4.403}, "sites": [["Al", "4c", 0.1446, 0.25, 0.0475], ["O", "4c", 0.3017, 0.25, 0.7912], ["O", "4c", 0.4456, 0.25, 0.3049], ["H", "4c", 0.4109, 0.25, 0.0927]], "relaxed_in": "PBE0", "starting_structure": "a measured one from the Crystallography Open Database", "before_relaxation": {"space_group": "Pnma", "cell": {"a": 9.425, "b": 2.845, "c": 4.401}, "sites": [["Al", "4c", 0.1446, 0.25, 0.0448], ["O", "4c", 0.3012, 0.25, 0.7877], ["O", "4c", 0.4465, 0.25, 0.303], ["H", "4c", 0.4124, 0.25, 0.0905]]}}, "measured": ["Measured at an unlisted temperature: a = 9.425 Å, b = 2.845 Å and c = 4.401 Å (Hill, Physics and Chemistry of Minerals, 1979; COD 9005758). The relaxed volume is 0.4% smaller. In the measured cell, the relaxed fractional coordinates put every atom within 0.02 Å of its measured place."], "notes_on_the_results": {"notes": ["Relaxed AlO(OH): space group Pnma, 16 atoms in the primitive cell, 7.35 Å³ per atom, 3.39 g/cm³", "Neighbours: Al has 6 O at 1.85 to 1.98 Å [AlO₆ octahedron, angles 77 to 100°]. O1 has 1 H at 1.68 Å on another atom and 3 Al (2 at 1.85 and 1 at 1.86 Å). O2 has 1 H at 0.99 Å and 3 Al (2 at 1.97 and 1 at 1.98 Å). H has 1 O at 0.99 Å, and faces 1 O at 1.68 Å (O–H···O 162°). The shortest Al–Al distance is 2.84 Å.", "Formation energy: −2.404 eV per atom, from fcc Al (space group Fm-3m), O₂ molecules and H₂ molecules.", "Magnetism: no moments.", "r²SCAN had relaxed the crystal to 7.36 Å³ per atom.", "Band gap (PBE0): 8.41 eV, direct, at Γ. On this structure r²SCAN's gap is 6.61 eV, and direct."]}, "run_times": {"this_calculation": ["r²SCAN single point, 4 runs (16 atoms): from 4 s (24 k-points) to 12 s (324 k-points) on 4 vCPUs (AMD EPYC), summing to 34 s.", "r²SCAN relaxation (16 atoms, 80 k-points, 6 steps): 8 s on 4 vCPUs (AMD EPYC).", "PBE0 relaxation (16 atoms, 24 k-points, 5 steps): 29 s on 16 vCPUs (AMD EPYC).", "r²SCAN single point with band energies (16 atoms, 80 k-points, bands at 118 k-points): 7 s on 16 vCPUs (Intel Xeon).", "r²SCAN single point with band energies (16 atoms, 80 k-points, bands at 4 k-points): 4 s on 4 vCPUs (AMD EPYC).", "PBE0 single point (16 atoms, 64 k-points): 7 s on 16 vCPUs (AMD EPYC).", "Together these used 15 vCPU-minutes."]}}